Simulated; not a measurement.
{"formula": "Pb2HgO2Cl2", "space_group": "C2/m", "property": "spin–orbit splittings at the band edges", "method": {"name": "r²SCAN with spin–orbit coupling", "program": "dft", "known_error": "In our tests on 11 semiconductors with no atom heavier than tellurium, r²SCAN's split-off energies were typically 5% under the measured ones (in Carrier and Wei, arXiv:cond-mat/0403409), while its gaps are usually too narrow, and its spin splittings have had only one test against measurement (Sakano et al., arXiv:1205.3005)."}, "notes": ["The bands, and so the gap, were made self-consistent with spin–orbit coupling, with no atom moved.", "The crystal has an inversion, which with time reversal keeps every level twofold, so no band's spins are split.", "Coordinates of k are in the reciprocal axes of the conventional cell.", "The remaining notes are on the crystal's structure and ground state.", "The gap in r²SCAN+rVV10 is typically 20 to 30% too narrow, by our tests.", "With spin–orbit coupling a gap in r²SCAN+rVV10 is usually too narrow, so it needn't be nearer the real one than the gap without."], "structure": {"cell": {"a": 11.723, "b": 3.907, "c": 7.841, "beta": 123.06}, "sites": [["Pb", "4i", 0.18, 0, 0.753], ["Hg", "2a", 0, 0, 0], ["O", "4i", 0.1933, 0, 0.0653], ["Cl", "4i", 0.4314, 0, 0.662]], "relaxed_in": "r²SCAN+rVV10", "starting_structure": "a calculated one from the Materials Project"}, "values": {"r²SCAN_gap_without_the_coupling_eV": 2.64, "r²SCAN_gap_with_the_coupling_eV": 2.43, "valence_top_at": "zone-boundary point k = (1, 0, 0)", "conduction_bottom_at": "zone-boundary point k = (1, 0, −0.5)", "valence_spin_splitting_meV": 0, "valence_spin_splitting_coefficient_α_eV_Å": 0, "conduction_spin_splitting_meV": 0, "conduction_spin_splitting_coefficient_α_eV_Å": 0}, "ground_state": {"method": "r²SCAN+rVV10", "program": "dft", "energy_above_hull_meV_per_atom": 0, "magnetic_order": "none"}, "notes_on_the_results": {"notes": ["Without the coupling, neither edge is a threefold level that lies clear of the other bands, so no split-off energy is given."]}, "run_times": {"this_property": ["r²SCAN single point, 2 runs (7 atoms): 6 s (60 k-points) and 9 s (288 k-points) on 4 vCPUs (AMD EPYC).", "r²SCAN single point with band energies, 2 runs (7 atoms, 60 k-points): 8 s (bands at 29 k-points) and 15 s (bands at 150 k-points) on 4 vCPUs (AMD EPYC).", "r²SCAN+SOC single point with band energies (7 atoms, 60 k-points, with a search for the band edges over many further k-points): 9 s on 16 vCPUs (AMD EPYC).", "Together these used 4.9 vCPU-minutes."]}}